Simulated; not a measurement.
{"material": "amorphous SiO₂/largely crystalline HfO₂ with an oxide layer of 75% Y and 25% Nb", "family": "dipole layers between amorphous silica and largely crystalline hafnia", "design": {"dopant": "Nb", "codopant": "Y", "share": 75}, "added_cations_1e14_per_cm2": {"Nb": 1.81, "Y": 5.44}, "method": "Learned potentials made this structure. NEP89 quenched the two films, and PET-MAD relaxed them, and then, with every mass set to 25 u, melted the middle of the stack at 5000 K, held it at 3200 K for 4.5 ps, cooled it to 1400 K in 9 ps and then to 100 K, and relaxed it. r²SCAN at 500 eV (PAW, Γ point, dipole correction) then relaxed it for up to 12 steps, towards 0.12 eV/Å. Atoms tagged 0 stayed where the potentials put them, and those tagged 2 moved as one body. The undoped stacks' and crystalline oxides' values were calculated beforehand in the DFT code, with the same PAW files. A threshold shift is the vacuum step of a blank, which is the same stack with a layer of HfO₂, less this stack's.", "check_against_measurements": "This method missed its check: for six elements, differences between mean shifts were 0.32 V off, where 0.25 was allowed and predicting no change gives 0.44. That supports a large change's direction, and not its size. The other quantities are unchecked. No measured shift was compared for Nb. Measured with Y alone, in other stacks: −0.14 V for 0.1 nm of its oxide, and −0.22 V for 0.7 nm (Zheng et al., IEEE Transactions on Electron Devices, 2022).", "limits": "There is no silicon channel, gate metal or fixed charge, and the layer was put at the interface by hand. The potentials have no explicit long-range electrostatics. PET-MAD's energies favour large dipoles more than r²SCAN's do, so it probably exaggerates differences between layers. The slab's free faces can set its gap. The melt's height is fixed by an assumed volume for each oxide, which the added thickness mostly repeats.", "note": "This is one small glass. Its step scatters from glass to glass by 0.6 to 1.2 V, depending on the layer, so only the mean of many is a prediction. A state's shares are as the DFT code divides it among the atoms, and another division would give other shares.", "zero_of_the_shifts": "The blank only adds HfO₂ to HfO₂, which should shift nothing, yet its vacuum step lies 0.26 ± 0.05 V from that of the stack with no layer, for an unknown cause. So the zero of these shifts is unsure by about that much, and those from the blank were mostly more negative than the measured ones.", "threshold_shift_of_all_cells_V": {"mean": -0.374, "standard_error": 0.071, "cells": 128, "mean_from_the_stack_with_no_layer": -0.109}, "r2SCAN": {"vacuum_step_hafnia_less_silica_eV": -1.403, "slab_gap_eV": 3.697, "highest_filled_state_shares": {"O": 0.95, "Si": 0.04, "Hf": 0.0, "Nb": 0.0, "Y": 0.01}, "lowest_empty_state_shares": {"O": 0.32, "Si": 0.0, "Hf": 0.09, "Nb": 0.58, "Y": 0.01}, "threshold_shift_V": -0.146, "largest_force_left_eV_per_angstrom": 0.058, "dopants": {"Nb": {"effective_coordination_number": 4.41, "oxygen_bond_angstrom": 1.924, "share_of_its_oxygens_on_Si": 0.27, "share_of_its_oxygens_on_Hf": 0.45}, "Y": {"effective_coordination_number": 5.25, "oxygen_bond_angstrom": 2.26, "share_of_its_oxygens_on_Si": 0.54, "share_of_its_oxygens_on_Hf": 0.38}}, "Si_O_Si_bridges": 41, "oxygens_on_one_Si": 14, "O_O_bonds": 0}, "structure_from_the_learned_potentials": {"cell_angstrom": [10.5, 10.5, 30.0], "elements": "O O Si O O O O O O O Si O O O Si Si O O Si Si O O Si Si O O Si O Si Si O Si Si Si Si Si O Si Si O Si O Si O O O O O Si O O O O O O Si O O O O O O O Si O O Si O O O O O Hf O O Hf O O O O O Hf Hf Hf O Hf O O O O Hf O O O Hf O O Hf Hf O O O O O O O Hf O O O Hf Hf Hf O O O O O O O O Hf O O O Hf Hf Hf O Hf O Hf O O Hf O O O O Hf Hf Hf O O O O O Nb Y Y Y Nb O O O O O Y O Y O O O O Y O", "tags": "0101110100101101000010010111110001110000000001010000111101111101111110002112122122111122222122111122112112122111211221212211211212222112112212211111111111111111111111", "positions_angstrom": [[8.918, 8.432, 8.669], [3.182, 0.865, 12.203], [9.775, 1.052, 7.435], [7.842, 10.01, 10.394], [9.797, 8.435, 11.349], [5.641, 0.4, 11.446], [4.837, 8.443, 8.267], [7.391, 4.766, 11.257], [6.283, 1.078, 8.883], [0.777, 1.049, 6.848], [2.882, 8.802, 13.697], [5.702, 6.305, 5.839], [0.513, 0.768, 11.499], [5.228, 6.433, 10.276], [7.134, 6.383, 6.711], [1.602, 0.616, 12.64], [3.78, 4.45, 5.584], [2.109, 9.531, 5.723], [1.842, 8.138, 6.565], [5.511, 2.351, 8.237], [10.139, 9.093, 14.971], [2.535, 3.349, 7.537], [4.111, 5.93, 6.234], [8.326, 3.559, 10.707], [6.579, 3.515, 8.014], [8.833, 0.668, 13.677], [0.205, 1.76, 10.277], [0.976, 6.03, 11.663], [8.908, 10.13, 14.845], [8.614, 8.538, 10.302], [4.159, 5.885, 7.858], [8.142, 3.76, 7.737], [2.794, 3.078, 9.107], [1.578, 3.299, 13.895], [2.097, 4.923, 11.495], [9.244, 4.397, 14.779], [8.94, 2.442, 7.136], [2.239, 0.499, 6.421], [9.228, 8.556, 7.078], [8.087, 7.658, 6.309], [5.133, 6.892, 8.702], [8.111, 5.044, 6.711], [3.501, 2.99, 6.273], [4.367, 2.756, 9.306], [4.866, 2.257, 6.763], [9.808, 2.929, 11.015], [2.849, 6.98, 5.916], [5.397, 3.365, 13.414], [3.508, 9.333, 8.596], [3.264, 0.193, 7.702], [6.653, 6.576, 8.253], [2.259, 8.384, 8.133], [7.521, 7.422, 10.828], [1.632, 3.559, 12.306], [3.458, 5.358, 12.295], [4.161, 10.215, 11.576], [0.204, 7.961, 6.621], [2.484, 4.43, 9.984], [7.4, 2.167, 10.961], [6.046, 6.243, 12.843], [4.113, 8.956, 12.592], [1.499, 1.614, 13.946], [8.663, 4.085, 9.247], [6.832, 0.722, 10.356], [3.59, 9.765, 10.135], [8.798, 3.825, 16.316], [6.552, 6.217, 11.279], [1.671, 2.055, 9.64], [0.342, 3.993, 14.643], [9.102, 10.183, 6.826], [2.8, 1.732, 5.49], [9.939, 0.973, 9.055], [10.397, 7.963, 24.083], [4.599, 0.471, 16.962], [6.476, 10.012, 18.604], [6.896, 2.716, 24.085], [1.634, 5.087, 20.801], [1.649, 4.009, 24.457], [3.396, 1.24, 22.696], [5.125, 10.478, 20.784], [10.395, 9.215, 22.499], [3.397, 2.714, 24.083], [5.069, 1.09, 18.919], [0.015, 9.277, 20.398], [8.457, 7.063, 17.012], [8.587, 6.223, 18.784], [8.647, 1.57, 24.51], [3.396, 6.491, 22.698], [6.898, 6.49, 22.697], [8.645, 9.259, 24.457], [8.647, 5.378, 22.985], [8.637, 10.073, 20.805], [10.398, 6.493, 22.694], [1.646, 1.568, 24.508], [8.643, 2.285, 17.524], [3.447, 5.16, 18.935], [3.258, 10.25, 18.861], [10.436, 3.792, 20.194], [3.397, 7.964, 24.084], [5.146, 1.568, 24.509], [3.393, 2.315, 18.736], [10.499, 5.235, 18.772], [10.396, 1.242, 22.697], [1.994, 1.176, 16.816], [9.762, 7.805, 19.261], [5.147, 6.818, 24.509], [5.233, 6.448, 19.405], [6.896, 9.214, 22.501], [10.396, 3.965, 22.503], [7.56, 9.184, 14.962], [6.791, 9.185, 20.382], [6.459, 10.298, 16.433], [6.898, 7.963, 24.084], [1.677, 10.396, 20.907], [1.581, 2.599, 20.341], [5.142, 4.009, 24.458], [8.643, 4.01, 24.459], [5.086, 7.918, 20.799], [6.897, 1.241, 22.697], [6.706, 1.877, 17.753], [8.649, 6.818, 24.51], [5.146, 0.128, 22.984], [1.508, 7.546, 17.351], [8.52, 2.868, 19.589], [3.396, 3.964, 22.499], [3.353, 3.684, 20.313], [6.939, 3.845, 20.373], [1.645, 0.128, 22.982], [5.163, 5.137, 20.896], [5.146, 5.378, 22.985], [5.146, 9.258, 24.458], [8.645, 0.129, 22.984], [6.896, 3.963, 22.501], [8.684, 0.42, 16.401], [3.355, 9.018, 20.431], [1.645, 9.259, 24.455], [3.675, 7.622, 18.786], [8.668, 5.129, 20.809], [3.397, 9.213, 22.5], [10.397, 2.714, 24.085], [1.79, 6.416, 19.017], [1.646, 5.379, 22.985], [1.645, 6.818, 24.509], [7.103, 7.421, 19.506], [5.247, 5.696, 15.308], [5.909, 0.973, 14.87], [1.65, 7.859, 20.413], [1.644, 1.269, 18.569], [10.169, 8.578, 17.112], [7.022, 7.031, 15.244], [3.733, 1.465, 15.201], [4.649, 4.963, 13.718], [1.553, 9.527, 12.978], [5.573, 8.457, 16.439], [3.017, 3.635, 14.593], [2.315, 7.382, 14.066], [5.318, 2.662, 20.274], [7.119, 1.947, 13.345], [9.083, 6.01, 14.501], [0.208, 7.449, 13.057], [0.394, 10.187, 18.596], [8.334, 3.577, 13.759], [0.079, 2.42, 18.36], [3.249, 9.791, 14.924], [3.491, 8.91, 16.956], [6.768, 5.062, 18.773]]}, "structure_after_r2SCAN": {"cell_angstrom": [10.5, 10.5, 30.0], "elements": "O O Si O O O O O O O Si O O O Si Si O O Si Si O O Si Si O O Si O Si Si O Si Si Si Si Si O Si Si O Si O Si O O O O O Si O O O O O O Si O O O O O O O Si O O Si O O O O O Hf O O Hf O O O O O Hf Hf Hf O Hf O O O O Hf O O O Hf O O Hf Hf O O O O O O O Hf O O O Hf Hf Hf O O O O O O O O Hf O O O Hf Hf Hf O Hf O Hf O O Hf O O O O Hf Hf Hf O O O O O Nb Y Y Y Nb O O O O O Y O Y O O O O Y O", "tags": "0101110100101101000010010111110001110000000001010000111101111101111110002112122122111122222122111122112112122111211221212211211212222112112212211111111111111111111111", "positions_angstrom": [[8.918, 8.432, 8.669], [3.244, 0.81, 12.223], [9.775, 1.052, 7.435], [7.877, 10.01, 10.385], [9.805, 8.38, 11.319], [5.693, 0.392, 11.429], [4.837, 8.443, 8.267], [7.396, 4.782, 11.215], [6.283, 1.078, 8.883], [0.777, 1.049, 6.848], [2.933, 8.692, 13.555], [5.702, 6.305, 5.839], [0.551, 0.72, 11.45], [5.218, 6.431, 10.273], [7.134, 6.383, 6.711], [1.64, 0.524, 12.577], [3.78, 4.45, 5.584], [2.109, 9.531, 5.723], [1.842, 8.138, 6.565], [5.511, 2.351, 8.237], [10.22, 8.936, 14.79], [2.535, 3.349, 7.537], [4.111, 5.93, 6.234], [8.378, 3.573, 10.732], [6.579, 3.515, 8.014], [8.907, 0.544, 13.56], [0.236, 1.744, 10.257], [0.98, 5.919, 11.642], [8.977, 9.958, 14.683], [8.61, 8.52, 10.292], [4.159, 5.885, 7.858], [8.142, 3.76, 7.737], [2.794, 3.078, 9.107], [1.626, 3.177, 13.816], [2.129, 4.851, 11.467], [9.299, 4.251, 14.541], [8.94, 2.442, 7.136], [2.239, 0.499, 6.421], [9.228, 8.556, 7.078], [8.087, 7.658, 6.309], [5.133, 6.892, 8.702], [8.111, 5.044, 6.711], [3.501, 2.99, 6.273], [4.367, 2.756, 9.306], [4.866, 2.257, 6.763], [9.873, 2.935, 10.97], [2.849, 6.98, 5.916], [5.49, 3.262, 13.375], [3.508, 9.333, 8.596], [3.264, 0.193, 7.702], [6.653, 6.576, 8.253], [2.259, 8.384, 8.133], [7.484, 7.446, 10.839], [1.701, 3.452, 12.235], [3.498, 5.269, 12.251], [4.226, 10.187, 11.547], [0.204, 7.961, 6.621], [2.482, 4.437, 9.939], [7.456, 2.159, 10.924], [6.047, 6.18, 12.841], [4.193, 8.875, 12.493], [1.507, 1.506, 13.888], [8.663, 4.085, 9.247], [6.877, 0.724, 10.327], [3.603, 9.791, 10.121], [8.766, 3.59, 16.014], [6.541, 6.206, 11.268], [1.705, 2.025, 9.63], [0.416, 3.913, 14.557], [9.102, 10.183, 6.826], [2.8, 1.732, 5.49], [9.939, 0.973, 9.055], [10.459, 7.67, 23.841], [4.655, 0.238, 16.773], [6.535, 9.739, 18.376], [6.959, 2.422, 23.843], [1.694, 4.814, 20.555], [1.712, 3.715, 24.215], [3.459, 0.947, 22.454], [5.178, 10.195, 20.55], [10.457, 8.921, 22.257], [3.459, 2.42, 23.841], [5.129, 0.831, 18.716], [0.077, 9.002, 20.156], [8.503, 6.829, 16.79], [8.64, 5.96, 18.534], [8.709, 1.276, 24.267], [3.459, 6.198, 22.455], [6.96, 6.197, 22.455], [8.707, 8.965, 24.215], [8.709, 5.084, 22.742], [8.698, 9.796, 20.569], [10.46, 6.199, 22.451], [1.708, 1.274, 24.265], [8.678, 2.069, 17.287], [3.503, 4.891, 18.691], [3.289, 9.985, 18.628], [10.482, 3.53, 19.944], [3.459, 7.671, 23.842], [5.209, 1.274, 24.267], [3.466, 2.052, 18.541], [10.554, 4.968, 18.52], [10.458, 0.948, 22.455], [2.068, 1.014, 16.632], [9.821, 7.527, 19.035], [5.21, 6.524, 24.267], [5.296, 6.189, 19.155], [6.958, 8.92, 22.259], [10.458, 3.672, 22.261], [7.645, 8.995, 14.767], [6.855, 8.909, 20.145], [6.511, 10.079, 16.236], [6.96, 7.67, 23.842], [1.74, 10.119, 20.669], [1.63, 2.336, 20.085], [5.205, 3.715, 24.216], [8.706, 3.717, 24.217], [5.15, 7.639, 20.554], [6.959, 0.948, 22.455], [6.76, 1.613, 17.545], [8.711, 6.524, 24.267], [5.209, -0.166, 22.742], [1.552, 7.307, 17.131], [8.563, 2.616, 19.348], [3.459, 3.671, 22.257], [3.418, 3.432, 20.077], [6.992, 3.594, 20.135], [1.708, -0.165, 22.74], [5.222, 4.87, 20.647], [5.209, 5.085, 22.743], [5.208, 8.965, 24.215], [8.708, -0.164, 22.742], [6.959, 3.67, 22.259], [8.749, 0.202, 16.24], [3.415, 8.741, 20.186], [1.707, 8.965, 24.213], [3.734, 7.357, 18.543], [8.731, 4.855, 20.571], [3.459, 8.919, 22.258], [10.459, 2.421, 23.843], [1.849, 6.15, 18.766], [1.708, 5.085, 22.743], [1.708, 6.524, 24.267], [7.171, 7.15, 19.282], [5.263, 5.52, 15.272], [5.966, 0.797, 14.702], [1.71, 7.587, 20.164], [1.698, 1.022, 18.371], [10.208, 8.325, 16.902], [7.034, 6.849, 15.022], [3.821, 1.314, 15.066], [4.645, 4.804, 13.695], [1.621, 9.418, 12.824], [5.613, 8.251, 16.194], [3.07, 3.511, 14.509], [2.38, 7.281, 13.974], [5.392, 2.396, 20.051], [7.192, 1.82, 13.251], [9.116, 5.863, 14.306], [0.212, 7.345, 12.98], [0.453, 9.918, 18.365], [8.517, 3.459, 13.388], [0.1, 2.148, 18.13], [3.278, 9.685, 14.779], [3.525, 8.665, 16.731], [6.827, 4.799, 18.523]]}, "run_times": ["melt and quench of 2 cells with the learned potential PET-MAD, 64 runs (166 atoms): 2,129 to 5,341 s each on 4 vCPUs (AMD EPYC, Intel Xeon).", "r²SCAN relaxation, 128 runs (166 atoms): 112 to 781 s each on 16 vCPUs (AMD EPYC, Intel Xeon).", "HSE06 single point, 4 runs (166 atoms): 390 to 720 s each on 16 vCPUs (AMD EPYC, Intel Xeon)."]}